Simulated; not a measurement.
{"formula": "ScAg2Au", "space_group": "Pmmn", "property": "optical response and colour of a metal", "method": {"name": "r²SCAN", "program": "dft", "known_error": "In our tests on 21 metals, its reflectance near 633 nm missed the measured one by 4 percentage points in the median, but by 19 to 28 in copper, TiN and AuAl₂, and in an earlier test by 38 in VN."}, "notes": ["The spectrum is that of independent particles, without local fields or spin–orbit coupling. The free electrons' damping isn't calculated, but taken as 0.1 eV. The transitions between bands are smeared by 0.1 eV, and their lifetimes, which would smooth peaks and dips, are left out.", "A reflectance is a flat surface's at normal incidence, and the colour is that of its mirror reflection in daylight. They and ε are means over polarisations. The film is free-standing and has that mean ε, and the sunlight is AM1.5G. The sphere is far smaller than the wavelength, and a value for a range is a mean over photon energy.", "r²SCAN puts the filled d bands of Ag and Au too high, so any transitions from them begin too low, in a true metal by some tenths of an eV.", "The lowest plasmon is taken as the first energy at which ε₁ rises through zero with an ε₂ under 2, or under 5 if that zero is sharp. The strongest peak of energy loss can lie far higher. Over 8 eV ε₁ often grazes zero, so the plasmon can be many eV wide, and another zero could have counted. Its energy hasn't been tested against measurement."], "structure": {"origin_choice": 2, "cell": {"a": 4.861, "b": 5.766, "c": 5.139}, "sites": [["Sc", "2a", 0.25, 0.25, 0.1352], ["Ag", "4e", 0.25, 0.5024, 0.6454], ["Au", "2b", 0.25, 0.75, 0.1479]], "relaxed_in": "r²SCAN", "starting_structure": "a calculated one from the Open Quantum Materials Database"}, "values": {"unscreened_plasma_energy_of_free_electrons_eV": 4.25, "least_unscreened_plasma_energy_over_polarisations_eV": 3.53, "polarisation_of_plasmon_and_onset": "along b", "lowest_plasmon_eV": 10.25, "interband_onset_eV": null, "reflectance_percent": {"450 nm": 44, "550 nm": 53, "633 nm": 53, "650 nm": 52}, "permittivity_at_633_nm": {"ε1": -0.02, "ε2": 17}, "interband_ε2": {"0.5 eV": 73, "0.75 eV": 32, "1 eV": 25, "1.25 eV": 23, "1.5 eV": 18, "2 eV": 17, "3 eV": 9.3, "5 eV": 6.5}, "plasmonic_quality_−ε1/ε2_at_633_nm": 0.0, "colour_CIELAB": {"L*": 78, "a*": -1, "b*": 8, "C*": 8}, "sunlight_absorbed_by_an_opaque_piece_percent": 43, "daylight_through_a_10_nm_film_percent": 30, "width_of_hyperbolic_range_eV": 0.0, "absorption_of_a_small_sphere_in_water_um2_per_um3": {"400 to 700 nm": 21, "700 to 1350 nm": 6.8}, "mean_interband_ε2_from_800_to_2500_nm": 30}, "ground_state": {"method": "r²SCAN", "program": "dft", "energy_above_hull_meV_per_atom": 44, "magnetic_order": "none"}, "notes_on_the_results": {"notes": ["The free electrons' plasma energy is 4.25 eV (4.5 along a, 4.6 along b and 3.5 along c). The plasmon is given for light polarised along b, where the crystal conducts best. That polarisation's ε₁ first rises through zero at 3.19 eV, but with an ε₂ of 6.3 that is too damped to count as a plasmon. The lowest zero that is sharp, or has little loss, is the plasmon at 10.25 eV.", "Up to 8 eV, the mean ε₂ of the transitions between bands has a local peak of 14 at 3.9 eV. For light polarised along b, the ε₂ of the transitions between bands is already over 1 at 0.3 eV, the lowest energy that is looked at, so no onset is given. A clear window, in which it stays under 1 just above the plasmon, is looked for only where the plasmon lies under 5 eV.", "At 633 nm, by axis, ε is 5.7 + 14i along a, −7.6 + 14i along b and 1.9 + 23i along c. Depending on the polarisation, it reflects 43% along a, 61% along b and 54% along c, a contrast of 19 points by the unrounded values.", "Between 0.5 and 5 eV, a small sphere of it in water absorbs with its most prominent peak at 3.04 eV, where its cross-section for each volume is 32 μm² per μm³ and ε is −1.7 + 6.4i for the polarisation that absorbs most. By 5 eV that cross-section has risen further, to 81. The sphere's plasmon needs ε₁ near −3.5 and a small ε₂.", "From 1.36 eV to 2.44 eV, ε₁ is negative for one polarisation and positive for another, and that is the widest of several such stretches. But to count as hyperbolic it has to be larger in size than ε₂ in both, and no such range is 0.05 eV wide. Within that stretch it comes nearest at 1.92 eV, where ε is 5.6 + 13i along a, −8.2 + 14i along b and 2.6 + 22i along c."]}, "run_times": {"this_property": ["r²SCAN single point with independent-particle optics (8 atoms, 420 k-points, 210-point k-mesh for the optics, 123 bands, k·p interpolation between the k-points): 58 s on 4 vCPUs (AMD EPYC)."]}}